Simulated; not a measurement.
{"formula": "AgNiSe2", "space_group": "R-3m", "property": "orbital make-up of the electronic states", "method": {"name": "r²SCAN, with Löwdin's projections of the states", "program": "our DFT code", "known_error": "In our tests on 61 crystals, our DFT code and VASP agreed within 0.05 eV on a centre and 1 point on a share nine times in ten, but another choice of orbitals often changes a share by 10 to 60% of itself, and typically moves a centre by 0.1 eV, or by 0.3 for an early metal's d and 0.7 for a metal's p."}, "notes": ["Our DFT code projects the states on free atoms' orbitals, made orthogonal by Löwdin's method, and our own script averages over energy, so counts and shares are approximate.", "A shell's centre is the mean energy of the middle 80% of its filled states, over all its element's atoms, and its marks are the means around their 10% and 90% points. Its count includes its share of the bonds, so a formally empty shell has one too.", "Energies are from the Fermi level, and states are counted down to −12 eV, or −17 for Se 4p. A shell may have gaps between its marks, so its centre is a mean and needn't be a level. Weight in a distant band can pull a mark far out, and the centre too.", "Densities of states are of both spins, and are converged to about 5%, except beside narrow peaks and in dips. Those at the Fermi level are averaged over about 0.1 eV, so beside a steep edge they take in its tail.", "The rest of the states lies in shells that aren't named, such as most elements' outer s, or in no orbital, as between the atoms. Most metals' empty p shells aren't projected on, so their neighbours' counts and shares take in part of that weight.", "These states are calculated without spin–orbit coupling, which would split Se 4p.", "The remaining notes are on the crystal's structure and ground state.", "Without a U, r²SCAN can turn an insulating sulfide or selenide with moments into a metal, as r²SCAN did GaV₄S₈ in our tests, though most such metals had no gap in HSE06 either.", "r²SCAN can give a metal moments that are too large, or that the real one lacks, and can choose the wrong order."], "structure": {"cell": {"a": 3.601, "c": 19.53}, "sites": [["Ag", "3a", 0, 0, 0], ["Ni", "3b", 0, 0, 0.5], ["Se", "6c", 0, 0, 0.2349]], "relaxed_in": "r²SCAN", "starting_structure": "a calculated one from the Alexandria database"}, "values": {"filled_shells": {"Ag 4d": {"electrons_per_atom": 9.8, "centre_eV": -4.15, "lower_mark_eV": -5.2, "upper_mark_eV": -2.7}, "Ni 3d": {"electrons_per_atom": 8.6, "centre_eV": -2.55, "lower_mark_eV": -4.5, "upper_mark_eV": -1.4}, "Se 4p": {"electrons_per_atom": 4.7, "centre_eV": -3.58, "lower_mark_eV": -6.0, "upper_mark_eV": -0.9}}, "states_at_the_fermi_level_per_eV_per_atom": 0.29, "mean_states_per_eV_per_atom_in_ranges_from_the_fermi_level": {"−1.5 to 0 eV": 0.54, "−0.3 to 0 eV": 0.29, "0 to 0.3 eV": 0.37, "0 to 1.5 eV": 0.43}, "shares_at_the_fermi_level_percent": {"Se 4p": 58, "Ni 3d": 28, "Ag 4d": 6, "the rest": 9}, "states_at_the_fermi_level_per_eV_per_atom_of_its_element": {"Ag 4d": 0.065, "Ni 3d": 0.33, "Se 4p": 0.34}}, "ground_state": {"method": "r²SCAN", "program": "our DFT code", "energy_above_hull_meV_per_atom": 49, "magnetic_order": "ferromagnetic"}, "notes_on_the_results": {"notes": ["Within 1.5 eV of the Fermi level the density of states, per eV and atom and averaged over about 0.1 eV, is highest (0.95) at the lower end of that range. Within 1.5 eV of the Fermi level it is lowest (0.29) at −0.10 eV."]}, "run_times": {"this_property": ["Our DFT code, r²SCAN single point with density of states (4 atoms, 12×12×12 k-mesh, 21×21×21 k-mesh for the density of states, spin-polarised): 62 s on 16 vCPUs (Intel Xeon)."]}}